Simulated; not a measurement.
{"film": "amorphous In–Ga–Zn oxide (In:Ga:Zn = 2:1:3)", "defect": "one added H", "method": "Plane-wave PAW DFT in VASP 6.6.1, with the potentials In_d, Ga_d_GW, Zn, O and H, at 450 eV, in a periodic amorphous cell of about 72 metal atoms, made self-consistent at the one k-point (¼, ¼, ¼). Each run begins with a rough one in PBEsol, which in a charged cell gives a BRMIX warning, as it starts from neutral atoms. Every run is a single point at a structure that r²SCAN relaxed in our DFT code, in a cell that a learned potential had quenched. A defect's structure is a minimum from a search about one site. It needn't be the lowest there, nor its charge the stable one. The cell has one defect for about 100 O, and a uniform background cancels any charge. Its O are matched to the perfect film's by the least movement, which also names any vacant site, and a distance from the defect is from the nearest of that site and its H. r²SCAN and LAK are meta-GGAs, and HSE06 is a screened hybrid. A shift is a core electron's binding energy, as XPS sees it, less its element's mean in the perfect cell. An initial-state shift has no hole, and is that of the depth of r²SCAN's 1s level, for the metals too. A shift with the hole comes from the cost in total energy of taking an electron from one atom's O 1s, In 3d, Ga 2p or Zn 2p shell and out of the cell, while the valence electrons relax, without spin, and the atoms and the other core electrons are held. That cost less the 1s level's depth is set against its mean over eight O, or two atoms of that metal, drawn at random from the perfect cell, and the difference is added to the initial-state shift. A defect's cell is aligned with the perfect one on the levels of the half of the atoms that lie furthest from the defect. The atoms described are any hydroxyl's O, the nearest metal to any H on metal and, where electrons are trapped, the nearby metal or pair of metals whose spheres gain most s electrons in r²SCAN. Beside an H, those must also match the metals that hold the electrons in our DFT code. If that leaves no O or no metal, the most changed one is added, which is that within 4 Å whose 1s level the defect moves most, up or down. In, Ga and Zn count as bonded to O within 2.65, 2.35 and 2.5 Å, and to H within 2.45, 2.2 and 2.25, and H to O within 1.3.", "film's_making": "The film is modelled by 7 cubic, periodic and stoichiometric cells of 162 atoms, with no surface and no hydrogen of their own. A learned potential cooled each from a melt, at 10 K/ps from 1,900 to 700 K, at no pressure. 3 more of this film's cells were dropped for beginning to crystallise. r²SCAN relaxed the cells to zero pressure, though a cube keeps a shear stress of about 1 GPa, and aged them: it put a vacancy (neutral, and +2) or a proton at each O, or a hydride beside each metal atom, relaxed, undid that and relaxed again, and kept any form that was over 0.04 eV lower with no O–O or metal–metal bond. A wider search can still find lower ones. A sputtered or ALD film isn't made so, and its structure may differ.", "known_errors": "An initial-state shift can have the wrong sign beside a defect: in our first 450 or so defects, r²SCAN's hole added 0.4 to 1.0 eV at a hydroxyl, and took 0.3 to 1.0 eV from a metal with trapped electrons, 0.2 ± 0.1 from a hydride's metal and 0.1 ± 0.2 from an O beside a vacancy. Beside a charged defect that was alone, with no free carriers, the shifts would be roughly 0.2 eV higher for each positive charge and lower for each negative one, which can be 100% of them, and that isn't added. The few drawn atoms leave the zero of the shifts with a hole unsure by about 0.04 eV, or 8% of a shift of 0.5 eV. In five defects' cells, a cutoff of 600 eV or four k-points moved r²SCAN's shifts by at most 0.01 eV, or 2% of their mean size. Between gases, such shifts were within about 5% of those of PySCF with all electrons, though each metal had only two or three gases. No larger cell was tried, and no second code has repeated a film.", "lab_check": "Against hydroxyls' measured O 1s shifts in eight crystalline hydroxides and oxyhydroxides, r²SCAN's were 14% (0.16 eV) off on average, mostly too small, which passes our bar of 25%. LAK's and HSE06's were 12% off. In amorphous InGaZnO₄, ZnGa₂O₄ and ZnAl₂O₄, seven separations of O 1s from a metal's line, less the same in that metal's own oxide, were 92% (0.23 eV) off in r²SCAN, which misses that bar, though the sources themselves scatter by 0.1 to 0.3 eV. The shifts of metal–metal bonds in GaSe and InSe had the right sign and were 33% too small, but are too few for a test. No shift at a vacancy or a hydride was checked.", "series": "XPS shifts: added H atoms in amorphous In–Ga–Zn oxide (In:Ga:Zn = 2:1:3)", "cell": {"name": "cell 1, site 143", "atoms_with_no_defect": "In24 Ga12 Zn36 O90", "side_Å": 12.56, "film's_density_g/cm³": 6.06}, "charge": "+1", "hydrogen_is": "a hydroxyl", "atoms_within_4_Å_of_the_defect_or_described_below,_by_their_numbers_in_this_cell,_xyz_in_Å": "H 162: 0.00 0.00 0.00; O 99: -0.69 0.50 -0.57; O 85: 0.76 -0.64 1.09; Zn 50: -1.70 1.02 1.07; Zn 43: 1.49 -1.77 -0.33; Zn 37: -0.27 2.53 -0.82; Zn 46: -1.44 -0.04 -2.33; Ga 33: 1.31 0.72 2.33; Zn 38: -0.15 -2.11 2.02; Zn 59: 1.23 0.45 -2.62; O 160: -0.68 1.08 2.65; O 81: 1.44 -1.37 -2.19; O 83: 1.49 2.19 -1.55; O 132: 0.14 -3.26 -0.77; O 143: -1.78 2.86 0.40; O 126: -3.30 0.00 1.37; O 79: -0.34 1.31 -3.43; O 119: -1.59 -1.94 -2.71; O 72: -2.95 1.13 -1.94; In 1: -2.04 -3.01 -0.86; O 118: -1.75 -3.12 1.29; O 98: 3.21 0.65 2.07; O 103: 1.42 2.59 2.52; O 73: 3.33 -2.03 0.23", "atoms": [{"line": "O 1s of atom 99", "is": "a hydroxyl's O", "neighbours_(and_how_many_O_each_metal_has)": "Zn at 1.98 Å (4 O), Zn at 2.00 Å (4 O), Zn at 2.09 Å (4 O); H at 1.022 Å", "from_the_defect_Å": 1.02, "in_the_perfect_film": "Zn at 1.90 Å (4 O), Zn at 1.92 Å (5 O), In at 2.17 Å (6 O), Zn at 2.50 Å (5 O)", "moved_from_there_Å": 1.37, "initial-state_shift_in_r²SCAN_eV": 0.38, "of_which_the_change_from_the_perfect_film_eV": 1.4, "shift_with_the_hole_eV": {"r²SCAN": 0.92, "LAK": 1.01, "HSE06": 0.92}}, {"line": "In 3d of atom 1", "is": "the most changed metal within 4 Å", "neighbours": "O at 2.05, 2.10, 2.17, 2.18 and 2.20 Å; nearest metal Zn at 3.00 Å", "from_the_defect_Å": 3.73, "in_the_perfect_film": "O at 2.12, 2.13, 2.17, 2.21, 2.23 and 2.30 Å; nearest metal Zn at 2.98 Å", "moved_from_there_Å": 0.23, "initial-state_shift_in_r²SCAN_eV": -0.03, "of_which_the_change_from_the_perfect_film_eV": 0.65, "shift_with_the_hole_eV": {"r²SCAN": -0.01, "LAK": -0.05, "HSE06": 0.02}}], "other_atoms_within_4_Å": {"columns": "the atom (and its neighbours), its distance from the defect in Å, its initial-state shift in r²SCAN, and the change in that from the perfect film, in eV", "rows": ["O 85 (GaZn2, was GaZn3) 1.47 -0.11 -0.16", "Zn 50 (4 O, was 5 O) 2.25 -0.20 0.34", "Zn 43 (4 O, was 5 O) 2.34 -0.29 0.14", "Zn 37 (4 O, was 3 O) 2.67 0.70 -0.55", "Zn 46 (4 O) 2.74 0.29 0.33", "Ga 33 (5 O, was 4 O) 2.77 -0.43 -0.25", "Zn 38 (4 O) 2.92 0.37 -0.04", "Zn 59 (4 O) 2.93 0.18 -0.11", "O 160 (InGaZn2, was In2Zn2) 2.94 -0.38 0.30", "O 81 (InZn3) 2.96 -0.60 0.13", "O 83 (In2Zn2) 3.07 0.38 -0.20", "O 132 (InZn3) 3.35 0.15 0.42", "O 143 (In2Zn2, was InZn2) 3.39 0.12 0.00", "O 126 (In3Zn) 3.58 0.57 0.68", "O 79 (InZn3) 3.69 0.06 -0.12", "O 119 (In2Zn2) 3.70 0.43 0.66", "O 72 (In3Zn) 3.71 0.19 0.23", "O 118 (In2Zn2) 3.81 0.54 0.32", "O 98 (In2Ga) 3.87 -0.37 -0.42", "O 103 (InGaZn) 3.88 -0.53 -0.30", "O 73 (InZn3) 3.90 0.06 0.07"]}, "initial-state_shifts_in_r²SCAN_of_the_cell's_89_O_other_than_a_hydroxyl's": {"mean_change_from_the_perfect_film_of_the_14_within_4_Å_eV": 0.11, "greatest_eV": {"here": 0.62, "at_the_same_sites_in_the_perfect_film": 0.59}, "number_over_+0.8_eV": {"here": 0, "at_the_same_sites_in_the_perfect_film": 0}}, "rough_addition_to_the_shifts_beside_the_defect_if_it_were_alone,_with_no_background_or_free_carriers,_as_a_point_charge_in_the_film's_calculated_static_permittivity_eV": 0.18, "mean_seconds_for_one_hole_on_16_vCPUs,_with_the_last_two_starting_from_r²SCAN's_orbitals": {"the start in PBEsol": 244, "r²SCAN": 365, "LAK": 475, "HSE06": 2622}, "run_times": ["r²SCAN ground state, with core levels and field gradients, in VASP, 2 runs (162 to 163 atoms): 460 to 709 s each on 16 vCPUs (AMD EPYC).", "single points with a core hole in r²SCAN, then LAK, then HSE06, in VASP, 2 runs (163 atoms): 3,212 to 4,204 s each on 16 vCPUs (AMD EPYC).", "LAK ground state, with core levels and field gradients, in VASP (163 atoms): 975 s on 16 vCPUs (Intel Xeon).", "HSE06 ground state, with core levels and field gradients, in VASP (163 atoms): 2,738 s on 16 vCPUs (AMD EPYC)."]}